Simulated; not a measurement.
{"formula": "C15H17O4P", "space_group": "P2_1", "property": "spin–orbit splittings at the band edges", "method": {"name": "r²SCAN with spin–orbit coupling", "program": "dft", "known_error": "In our tests on 11 semiconductors with no atom heavier than tellurium, r²SCAN's split-off energies were typically 5% under the measured ones (in Carrier and Wei, arXiv:cond-mat/0403409), while its gaps are usually too narrow, and its spin splittings have had only one test against measurement (Sakano et al., arXiv:1205.3005)."}, "notes": ["The bands, and so the gap, were made self-consistent with spin–orbit coupling, with no atom moved.", "Coordinates of k are in the reciprocal axes of the conventional cell.", "The remaining notes are on the crystal's structure and ground state.", "In a crystal of molecules, the gap in r²SCAN+rVV10 was typically 35 to 45% narrower than by G₀W₀ in our tests."], "values": {"r²SCAN_gap_without_the_coupling_eV": 3.06, "r²SCAN_gap_with_the_coupling_eV": 3.06, "valence_top_at": "zone-boundary point k = (0, 0, 0.5)", "conduction_bottom_at": "zone-boundary point k = (0.5, 0, 0)", "valence_spin_splitting_meV": 0, "valence_spin_splitting_coefficient_α_eV_Å": "under 0.05", "conduction_spin_splitting_meV": 0, "conduction_spin_splitting_coefficient_α_eV_Å": "under 0.05"}, "structure": {"cell": {"a": 6.519, "b": 8.959, "c": 11.922, "beta": 100.53}, "sites": [["C", "2a", 0.0174, 0, 0.0385], ["C", "2a", 0.0544, 0.1621, 0.5972], ["C", "2a", 0.0706, 0.8584, 0.8363], ["C", "2a", 0.1069, 0.787, 0.7359], ["C", "2a", 0.1169, 0.4338, 0.1576], ["C", "2a", 0.1421, 0.504, 0.0587], ["C", "2a", 0.1999, 0.9249, 0.0353], ["C", "2a", 0.2019, 0.3257, 0.7569], ["C", "2a", 0.2334, 0.8535, 0.9345], ["C", "2a", 0.2574, 0.2312, 0.6601], ["C", "2a", 0.2909, 0.7168, 0.7298], ["C", "2a", 0.346, 0.3325, 0.5779], ["C", "2a", 0.4184, 0.1124, 0.7072], ["C", "2a", 0.4213, 0.7784, 0.9274], ["C", "2a", 0.4495, 0.7124, 0.8275], ["H", "2a", -0.0078, 0.0813, 0.6505], ["H", "2a", -0.004, 0.055, 0.1164], ["H", "2a", 0.0623, 0.749, 0.4301], ["H", "2a", 0.081, 0.4077, 0.7256], ["H", "2a", 0.1439, 0.2545, 0.8187], ["H", "2a", 0.2411, 0.4346, 0.2315], ["H", "2a", 0.2867, 0.5615, 0.0545], ["H", "2a", 0.237, 0.4221, 0.5457], ["H", "2a", 0.3155, 0.6673, 0.6504], ["H", "2a", 0.3209, 0.9198, 0.1108], ["H", "2a", 0.3387, 0.3857, 0.8015], ["H", "2a", 0.3644, 0.0454, 0.7725], ["H", "2a", 0.4509, 0.037, 0.6406], ["H", "2a", 0.4049, 0.1581, 0.1789], ["H", "2a", 0.4354, 0.6666, 0.2541], ["H", "2a", 0.4957, 0.3802, 0.6171], ["H", "2a", 0.4548, 0.2756, -0.0018], ["P", "2a", 0.1976, 0.1616, 0.4076], ["O", "2a", 0.0502, 0.2987, 0.3601], ["O", "2a", 0.0857, 0.0787, 0.4965], ["O", "2a", 0.2489, 0.0597, 0.3211], ["O", "2a", 0.3879, 0.2466, 0.4795]], "relaxed_in": "r²SCAN+rVV10", "starting_structure": "a measured one from the Crystallography Open Database"}, "ground_state": {"method": "r²SCAN+rVV10", "program": "dft", "energy_above_hull_meV_per_atom": 145, "magnetic_order": "none"}, "notes_on_the_results": {"notes": ["Without the coupling, neither edge is a threefold level that lies clear of the other bands, so no split-off energy is given.", "Spins at the valence edge: the band's two branches lie within 1 meV of each other. Near the zone-boundary point k = (0, 0, 0.5) they have no splitting that is linear in k, or one with a coefficient under 0.05 eV Å.", "Spins at the conduction edge: the band's two branches lie within 1 meV of each other. Near the zone-boundary point k = (0.5, 0, 0) they have no splitting that is linear in k, or one with a coefficient under 0.05 eV Å.", "The remaining notes are on the crystal's structure and ground state.", "Its volume ends 7% smaller than in the measured structure from which it began. The calculation leaves out thermal and zero-point expansion."]}, "run_times": {"this_property": ["r²SCAN single point, 2 runs (74 atoms): 19 s (16 k-points) and 56 s (72 k-points) on 16 vCPUs (Intel Xeon).", "r²SCAN single point with band energies, 2 runs (74 atoms, 16 k-points): 63 s (bands at 40 k-points) and 1.8 min (bands at 70 k-points) on 16 vCPUs (Intel Xeon).", "r²SCAN+SOC single point with band energies (74 atoms, 16 k-points, with a search for the band edges over many further k-points): 5.8 min on 16 vCPUs (Intel Xeon).", "Together these used 2.6 vCPU-hours."]}}